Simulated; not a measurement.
{"what": "Decomposition of WCl5 in the gas", "formula": "WCl5", "about": "The first step by which one uncharged molecule falls into two, in the gas, which competes with atomic layer deposition. Routes of several steps, chains of radicals, reactions between molecules and those on surfaces weren't searched, and any of them can be far faster. The molecule is a precursor, a co-reactant or a possible by-product of a cycle that deposits a conductor, and may never have been made. Formulas show which atoms are joined, and no multiple bonds.", "method": {"program": "The DFT code, in Gaussian basis sets, with all electrons and scalar relativity (X2C), but for the values that are marked as in plane waves.", "search": "The learned potential OrbMol-v2 searched each species' shapes, conformers and spins. It also ranked the breaking of every bond outside a ring, and the usual eliminations, in which an atom or group moves through a ring of up to six to another that then leaves. It sought the saddles of up to six with low products. DFT followed the loss of each ligand from a metal, and what the potential found likeliest of the rest. Retro-ene steps, those that break two bonds of a ring, and most within one alkyl group weren't searched.", "structures": "The lowest few forms of each low spin, and the saddles, were relaxed in PBE0-D3(BJ), which also gave the harmonic vibrations. That used x2c-TZVPPall on C and H, and the energies' basis on other atoms.", "energies": "Single points on those structures, each with a search for lower electronic states, in x2c-TZVPPall (quadruple zeta from K on) with added diffuse functions, and with no counterpoise correction. Open shells are unrestricted, and so is a singlet where that lowers it. Each species has the spin that is lowest in ωB97M-V, which is the main method, and a saddle has the molecule's. ωB97M(2) is a double hybrid, which can fail badly for a partly filled d shell.", "CCSD(T)": "On restricted Hartree–Fock orbitals, in x2c-TZVPPall, plus MP2's change on going to x2c-QZVPPall with added diffuse functions. Hf to Hg instead have cc-pwCVTZ-PP and cc-pwCVQZ-PP, with core potentials. The valence is correlated, with any shells just under it. It isn't extrapolated to a complete basis.", "plane_waves": "Four functionals that are used on metals' surfaces are shown for comparison, and enter no rate. They are PAW single points on the same structures and spins, with 10 Å or more between periodic images, and cutoffs centred on 510 or 570 eV. RPBE has no dispersion, and optB88-vdW is close kin to rev-vdW-DF2, so their agreement shows little.", "thermal_terms": "An ideal gas of rigid rotors with unscaled harmonic vibrations, in one conformer. The entropy of modes under about 100 cm⁻¹ is damped by Grimme's formula. All the methods share these terms, and the spin–orbit shift.", "charges_and_bond_orders": "Intrinsic charges come from the DFT code's own form of intrinsic atomic orbitals, and bond orders are Wiberg–Mayer indices in similar orbitals.", "rates": "A channel with a saddle has transition-state theory's rate, with no tunnelling. One without is a rough ceiling, as no path was calculated: the equilibrium constant, times the rate at which its products would rejoin at every collision of hard spheres 5 Å across. That ceiling and kT/h cap every channel. A barrier to rejoining, a change of spin or the need to line up can make the real rate lower by powers of ten. Each is then slowed to 100 Pa of N2 by Lindemann and Hinshelwood's formula, with strong collisions and harmonic states. They're forward rates alone, and an error of 10 kJ/mol changes one 8-fold at 300 °C. The shared entropies' error can be tenfold too, and isn't in the spread."}, "check_against_measurements": "On 30 measured transition metals' bond enthalpies (nearly all to F, Cl or methyl, and none of them to Zr or Hf), ωB97M-V is off by a mean of 18 kJ/mol (4.8%), and passes the marks that were set beforehand. On 19 measured enthalpies of splitting dimers (halides of Li, Na, K, Al, Ga, In, Sn and Fe, and Al2Me6), ωB97M-V is off by a mean of 5 kJ/mol (3.1%), and passes the marks that were set beforehand. Its cases on iron's chlorides hadn't all given a value. Against 5 measured rates of silanes' and aluminium alkyls' eliminations at high pressure, the rates were off by a mean factor of 18.1 in ωB97M-V, 19.8 in PBE0-D3(BJ) and 86.0 in r²SCAN-D4. As free-energy barriers, in ωB97M-V, 8 differences between them of over 0.2 eV (0.68 on average) were 29% off, and 100% had the right sign. So ωB97M-V missed our pass mark (tenfold, with differences under 50% off and 85% right in sign). No transition metal's rate was checked, nor the slowing at low pressure.", "searched": {"starts_of_the_molecule": 20, "channels_ranked_by_the_learned_potential": 2, "saddles_sought": 0, "saddles_that_it_found": 0}, "doubts": ["Some of these results are doubtful; see the notes after them."], "channels": [{"reaction": "WCl5 → WCl4 + Cl", "how": "a ligand leaves the metal", "products_less_the_molecule": {"enthalpy_at_298_K_kJ_per_mol": {"ωB97M-V": 255.7, "PBE0-D3(BJ)": 268.2, "r²SCAN-D4": 281.3, "ωB97M(2)": 270.4, "CCSD(T)": 259.5}, "agreement": "They agree on its sign, and span 26 kJ/mol, or 10% of ωB97M-V's.", "the_same_in_plane_waves": {"rev-vdW-DF2": 302.4, "r²SCAN+rVV10": 283.4, "optB88-vdW": 297.5, "RPBE": 257.1}, "spin–orbit_shift_within_those_kJ_per_mol (self-consistent two-component PBE0's)": 0.9, "PBE0-D3(BJ)_entropy_at_298_K_and_1_bar_J_per_mol_K": 137}, "ceiling_on_the_forward_rate_at_300_°C": {"log10_per_s_in_100_Pa_of_N2": {"ωB97M-V": -6.5, "PBE0-D3(BJ)": -7.7, "r²SCAN-D4": -8.8, "ωB97M(2)": -7.9, "CCSD(T)": -6.9}, "in_ωB97M-V": {"at_high_pressure": {"log10_per_s": -6.4, "Arrhenius_energy_kJ_per_mol": 251, "log10_of_the_prefactor_per_s": 16.5}, "log10_of_the_share_of_10_Pa_of_this_reactant_that_this_step_alone_would_split_at_equilibrium": -6.1}}}], "oligomers": {"W2Cl10 → 2 WCl5": {"enthalpy_at_298_K_kJ_per_mol": {"ωB97M-V": 71.4, "PBE0-D3(BJ)": 71.9, "r²SCAN-D4": 64.3, "ωB97M(2)": 87.1, "CCSD(T)": 77.1}, "agreement": "They agree on its sign, and span 23 kJ/mol, or 32% of ωB97M-V's.", "the_same_in_plane_waves": {"rev-vdW-DF2": 59.0, "r²SCAN+rVV10": 69.8, "optB88-vdW": 65.7, "RPBE": -17.1}, "spin–orbit_shift_within_those_kJ_per_mol (self-consistent two-component PBE0's)": -8.3, "PBE0-D3(BJ)_entropy_at_298_K_and_1_bar_J_per_mol_K": 199}, "log10_of_the_share_of_formula_units_that_are_single_in_10_Pa": {"100 °C": {"ωB97M-V": 0.0, "PBE0-D3(BJ)": 0.0, "r²SCAN-D4": 0.0, "ωB97M(2)": 0.0, "CCSD(T)": 0.0}, "200 °C": {"ωB97M-V": 0.0, "PBE0-D3(BJ)": 0.0, "r²SCAN-D4": 0.0, "ωB97M(2)": 0.0, "CCSD(T)": 0.0}, "300 °C": {"ωB97M-V": 0.0, "PBE0-D3(BJ)": 0.0, "r²SCAN-D4": 0.0, "ωB97M(2)": 0.0, "CCSD(T)": 0.0}, "400 °C": {"ωB97M-V": 0.0, "PBE0-D3(BJ)": 0.0, "r²SCAN-D4": 0.0, "ωB97M(2)": 0.0, "CCSD(T)": 0.0}}}, "these_channels_together": {"conditions": "10 Pa of the vapour in 100 Pa of N2. In ωB97M-V at 300 °C the fastest is WCl5 → WCl4 + Cl, which has only a ceiling. Each channel is weighted by the share of the formula units that are in its reactant.", "fastest_of_them_at_300_°C": "the same in every method", "log10_of_the_ceiling_on_the_forward_rate_per_s": {"100 °C": {"ωB97M-V": -18.8, "PBE0-D3(BJ)": -20.5, "r²SCAN-D4": -22.4, "ωB97M(2)": -20.8, "CCSD(T)": -19.3}, "200 °C": {"ωB97M-V": -11.3, "PBE0-D3(BJ)": -12.7, "r²SCAN-D4": -14.1, "ωB97M(2)": -12.9, "CCSD(T)": -11.7}, "300 °C": {"ωB97M-V": -6.5, "PBE0-D3(BJ)": -7.7, "r²SCAN-D4": -8.8, "ωB97M(2)": -7.9, "CCSD(T)": -6.9}, "400 °C": {"ωB97M-V": -3.3, "PBE0-D3(BJ)": -4.2, "r²SCAN-D4": -5.2, "ωB97M(2)": -4.4, "CCSD(T)": -3.6}}, "spread_across_methods_in_powers_of_ten": {"100 °C": 3.6, "200 °C": 2.8, "300 °C": 2.3, "400 °C": 1.8}, "°C_at_which_the_ceiling_on_the_forward_rate_reaches_0.01_per_s": {"ωB97M-V": 460, "PBE0-D3(BJ)": 495, "r²SCAN-D4": 530, "ωB97M(2)": 500, "CCSD(T)": 470}, "°C_at_which_WCl5 → WCl4 + Cl_alone_would_split_1%_of_10_Pa_of_its_reactant_at_equilibrium": {"ωB97M-V": 620, "PBE0-D3(BJ)": 665, "r²SCAN-D4": 710, "ωB97M(2)": 670, "CCSD(T)": 630}}, "species": [{"species": "WCl5", "spin_in_ωB97M-V": "doublet", "spins_relaxed_in_DFT": ["doublet"], "in_PBE0-D3(BJ)": {"ligands": [{"ligand": "Cl", "count": 2, "distances_Å": {"W–Cl": [2.3]}, "summed_bond_order": 0.88, "intrinsic_charge_e": -0.32}, {"ligand": "Cl", "count": 2, "distances_Å": {"W–Cl": [2.233]}, "summed_bond_order": 1.04, "intrinsic_charge_e": -0.21}, {"ligand": "Cl", "count": 1, "distances_Å": {"W–Cl": [2.219]}, "summed_bond_order": 1.07, "intrinsic_charge_e": -0.18}], "centre's_charge_e": {"intrinsic": 1.24, "Bader": 2.3}, "dipole_moment_D": 0.67, "highest_filled_level_eV": -6.97, "orbital_gap_eV": 2.32, "zero_point_energy_kJ_per_mol": 16.9, "entropy_at_298_K_J_per_mol_K": 407, "atoms_Å": "W 0.000 0.000 0.000; Cl 1.633 1.278 -0.996; Cl 0.715 0.692 1.999; Cl -1.670 -1.190 1.042; Cl -1.553 1.267 -0.983; Cl 0.788 -1.842 -0.953"}}, {"species": "W2Cl10", "spin_in_ωB97M-V": "triplet", "spins_relaxed_in_DFT": ["singlet", "triplet"], "other_low_spins'_electronic_energies_over_it_kJ_per_mol": {"broken-symmetry singlet": {"ωB97M-V": 1.0, "PBE0-D3(BJ)": 1.1, "r²SCAN-D4": 1.3, "ωB97M(2)": 0.8}}, "in_PBE0-D3(BJ)": {"ligands": [{"ligand": "Cl", "count": 8, "distances_Å": {"W–Cl": [2.256]}, "summed_bond_order": 1.01, "intrinsic_charge_e": -0.21}, {"ligand": "Cl, bridging", "count": 2, "distances_Å": {"W–Cl": [2.515, 2.515]}, "summed_bond_order": 0.88, "intrinsic_charge_e": -0.32}], "distances_from_the_first_centre_to_the_others_Å": [3.8], "first_centre's_charge_e": {"intrinsic": 1.22, "Bader": 2.34}, "atoms_Å": "W 0.000 0.000 0.000; Cl 0.234 -1.830 -1.299; Cl 0.026 -1.171 1.929; Cl 0.108 2.004 1.031; Cl -2.249 0.037 -0.183; Cl 2.512 0.109 -0.044; W 2.773 1.415 -2.178; Cl 2.540 3.244 -0.879; Cl 5.023 1.377 -1.996; Cl 2.747 2.586 -4.107; Cl 2.665 -0.589 -3.209; Cl 0.261 1.306 -2.134"}}, {"species": "WCl4", "spin_in_ωB97M-V": "triplet", "spins_relaxed_in_DFT": ["singlet", "triplet"], "other_low_spins'_electronic_energies_over_it_kJ_per_mol": {"broken-symmetry singlet": {"ωB97M-V": 29.8, "PBE0-D3(BJ)": 31.6, "r²SCAN-D4": 35.5, "ωB97M(2)": 29.0}}, "in_PBE0-D3(BJ)": {"ligands": [{"ligand": "Cl", "count": 4, "distances_Å": {"W–Cl": [2.237]}, "summed_bond_order": 1.03, "intrinsic_charge_e": -0.28}], "centre's_charge_e": {"intrinsic": 1.14, "Bader": 1.99}, "atoms_Å": "W 0.000 0.000 0.000; Cl 1.608 1.194 -0.996; Cl 0.195 0.194 2.220; Cl -2.001 0.765 -0.644; Cl 0.200 -2.150 -0.584"}}, {"species": "Cl", "spin_in_ωB97M-V": "doublet"}], "relaxed_again_in_plane_waves": {"method": "From the same search, relaxed in rev-vdW-DF2 with the spin held, and with vibrations by finite differences. Its entropy is harmonic, at 1 bar, with softer modes raised to 50 cm⁻¹.", "species": [{"species": "WCl5", "in_rev-vdW-DF2": {"spin": "doublet", "entropy_at_298_K_J_per_mol_K": 420, "wavenumbers_cm⁻¹_(imaginary_as_negative)": "40 61 104 135 161 163 180 326 352 380 396 406"}}, {"species": "W2Cl10", "in_rev-vdW-DF2": {"spin": "triplet", "entropy_at_298_K_J_per_mol_K": 649, "wavenumbers_cm⁻¹_(imaginary_as_negative)": "45 59 63 65 84 93 105 108 108 126 134 142 142 153 163 165 194 197 224 235 235 252 352 356 357 364 372 382 385 390"}, "other_low_spins'_electronic_energies_over_it_kJ_per_mol": {"singlet": {"rev-vdW-DF2": 0.6, "r²SCAN+rVV10": 1.9, "optB88-vdW": 0.9, "RPBE": 2.6}}}]}, "notes_on_the_results": {"doubts": ["WCl5 has a degenerate ground state, whose spin–orbit lowering (about 13 kJ/mol to first order) is treated only roughly, and may be off by half or more. Every method shares that error.", "In ωB97M-V the broken-symmetry singlet of W2Cl10 is only 1 kJ/mol higher, which is too little to be sure of its spin."]}, "run_times": ["search over shapes, conformers and spins, with the learned potential OrbMol-v2, 3 runs (5 to 12 atoms): 20 to 96 s each on 4 vCPUs (AMD EPYC).", "rev-vdW-DF2 relaxations and vibrations in plane waves, in the DFT code (6 atoms): 2,111 s on 8 vCPUs (AMD EPYC).", "single points in four functionals in plane waves, in the DFT code, 4 runs (1 to 6 atoms): 99 to 276 s each on 8 vCPUs (AMD EPYC).", "rev-vdW-DF2 relaxations and vibrations in plane waves, in the DFT code (12 atoms): 1,889 s on 16 vCPUs (AMD EPYC).", "single points in four functionals in plane waves, in the DFT code, 3 runs (12 atoms): 125 to 168 s each on 16 vCPUs (AMD EPYC).", "PBE0-D3(BJ) relaxations and vibrations, in the DFT code, 3 runs (1 to 6 atoms): 5 to 4,417 s each on 4 vCPUs (AMD EPYC).", "single points in four functionals, with PBE0's charges and bond orders, in the DFT code, 4 runs (1 to 6 atoms): 4 to 397 s each on 4 vCPUs (AMD EPYC).", "survey of the ways to fall apart, with the learned potential OrbMol-v2 (6 atoms): 32 s on 4 vCPUs (AMD EPYC).", "PBE0 single points without and with spin–orbit coupling, in the DFT code, 3 runs (2 to 6 atoms): 3 to 130 s each on 4 vCPUs (AMD EPYC).", "CCSD(T) in a triple-zeta basis, and MP2 in a quadruple-zeta one, in the DFT code, 2 runs (5 to 6 atoms): 320 to 910 s each on 16 vCPUs (AMD EPYC).", "PBE0-D3(BJ) relaxations and vibrations, in the DFT code (12 atoms): 193 s on one H200.", "single points in four functionals, with PBE0's charges and bond orders, in the DFT code, 2 runs (12 atoms): 326 to 525 s each on 16 vCPUs (AMD EPYC).", "PBE0 single points without and with spin–orbit coupling, in the DFT code (12 atoms): 407 s on 8 vCPUs (AMD EPYC).", "CCSD(T) in a triple-zeta basis, and MP2 in a quadruple-zeta one, in the DFT code (12 atoms): 275 s on one H200.", "CCSD(T) in a triple-zeta basis, and MP2 in a quadruple-zeta one, in the DFT code (1 atoms): 3 s on 4 vCPUs (AMD EPYC)."]}